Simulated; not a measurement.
{"formula": "Co3Cu", "space_group": "R-3m", "property": "plasma frequency and Fermi velocity", "method": {"name": "r²SCAN", "program": "The DFT code and BoltzTraP2 26.3.1", "known_error": "In our tests on 28 metals, its plasma frequencies missed the measured ones by 13% in the median and were mostly too high, most of all in the magnets Fe and FeSn, at 1.7 and 2.6 times the measured."}, "notes": ["BoltzTraP2 interpolated the bands from 515 irreducible k-points. The sums over the Fermi surface are at 300 K, without spin–orbit coupling. The plasma frequency is Drude's, unscreened. All electrons are taken to have one mean free path λ, which isn't calculated. Correlations that make electrons heavier are left out.", "These are the figures of the magnetic order that is given, and can change much with that order.", "The remaining notes are on the crystal's structure and ground state.", "r²SCAN puts the magnetic metals Cr, Fe and Co too low in energy beside many of their compounds, so one that has been made can seem unstable, most of all where that element is among its competing phases.", "r²SCAN can give a metal moments that are too large, or that the real one lacks, and can choose the wrong order."], "structure": {"cell": {"a": 2.478, "c": 24.714}, "sites": [["Co", "3a", 0, 0, 0], ["Co", "6c", 0, 0, 0.252], ["Cu", "3b", 0, 0, 0.5]], "relaxed_in": "r²SCAN", "starting_structure": "a calculated one from the Alexandria database"}, "values": {"plasma_frequency_eV": 7.11, "rms_fermi_velocity_1e5_m_per_s": 5.48, "resistivity_times_mean_free_path_1e-16_ohm_m2": 6.92, "lowest_plasma_frequency_eV": 6.46, "highest_plasma_frequency_eV": 7.42, "resistivity_times_mean_free_path_along_best_axis_1e-16_ohm_m2": 6.09, "resistivity_times_mean_free_path_along_worst_axis_1e-16_ohm_m2": 9.51, "spin_polarisation_of_current_percent": 57}, "ground_state": {"method": "r²SCAN", "program": "dft", "energy_above_hull_meV_per_atom": 71, "magnetic_order": "ferromagnetic"}, "notes_on_the_results": {"notes": ["The plasma frequency is 7.42 eV in the ab plane and 6.46 along c, with a root mean square of 7.11.", "The resistivity times λ is 6.09 × 10⁻¹⁶ Ω m² in the ab plane and 9.51 along c, with a harmonic mean of 6.92.", "The mean plasma frequency is 6.31 eV for the majority spin and 3.28 eV for the minority spin, which add in squares. In these sums the two spins have 0.13 and 0.58 states per eV and atom, with root-mean-square velocities of 11.3 and 2.80 × 10⁵ m/s. With one relaxation time, the current's spin polarisation is 57%, in favour of the majority spin."]}, "run_times": {"this_property": ["r²SCAN single point with band energies, 3 runs (4 atoms, 5,400 k-points, spin-polarised): from 8 s (bands at 198 k-points) to 21 s (bands at 515 k-points) on 16 vCPUs (AMD EPYC), summing to 45 s.", "BoltzTraP2, band interpolation and Boltzmann transport, 2 runs (4 atoms, 10 bands): 16 s (515 irreducible k-points) and 17 s (198 irreducible k-points) on 4 vCPUs (AMD EPYC).", "Together these used 14 vCPU-minutes."]}}